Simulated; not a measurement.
{"formula": "Rh2O3", "space_group": "Pbcn", "property": "Bader charges", "method": {"name": "r²SCAN, with Bader's analysis of the density", "program": "our DFT code", "known_error": "In our tests on over 100 crystals, our DFT code's and VASP's mean charges of an element differed by 0.01 e in the median, and by about 0.3 e at most, in perchlorates, where our DFT code's match a calculation with all the electrons."}, "notes": ["A Bader charge is not an oxidation state: in a salt it's usually smaller, and in an alloy it also counts how the atoms share the space.", "Our own script averages the atoms' charges, and gives any maximum of the density on a bond between two like atoms of a non-metal or metalloid to those atoms.", "The remaining notes are on the crystal's structure and ground state.", "The measured crystal that matches it was made under high pressure, and may be only metastable at normal pressure."], "caution": "The crystal's structure or ground state is in some doubt; see the notes after the results.", "values": {"mean_charges_e": {"Rh": 1.37, "O": -0.91}, "mean_basin_volumes_Å3": {"Rh": 11.7, "O": 9.1}}, "structure": {"cell": {"a": 7.265, "b": 5.182, "c": 5.389}, "sites": [["Rh", "8d", 0.1063, 0.2497, 0.0308], ["O", "4c", 0, 0.5511, 0.25], ["O", "8d", 0.1512, 0.1063, 0.3871]], "relaxed_in": "r²SCAN", "starting_structure": "a measured one from the Crystallography Open Database"}, "ground_state": {"method": "r²SCAN", "program": "our DFT code", "energy_above_hull_meV_per_atom": 0, "magnetic_order": "none"}, "notes_on_the_results": {"notes": ["The remaining notes are on the crystal's structure and ground state.", "In our tests on compounds of Rh, Ir, Pd, Pt or Au with oxygen or a halogen, so narrow a gap in r²SCAN was typically 45 to 65% narrower than HSE06's, which may itself be too wide."]}, "run_times": {"this_property": ["Our DFT code, r²SCAN single point with Bader charges (20 atoms, 200 k-points): 28 s on 4 vCPUs (AMD EPYC)."]}}